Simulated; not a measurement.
{"formula": "Ir5B4", "space_group": "P6_3/mmc", "property": "relaxed structure and formation energy", "method": {"name": "r²SCAN", "program": "our DFT code", "known_error": "On alloys and other crystals with few anions or none in our tests, it missed measured formation enthalpies by 0.05 eV per atom and volumes by 1.5% on average. Its competing phases and elements may have used one too. Put on one zero, their energies agreed within 0.13 meV per atom in nine of ten, but about one magnetic run in fifty ended in another state."}, "notes": ["A learned potential took the relaxation's first steps, and DFT finished it. No distortion of lower symmetry was looked for, except any that an order of spins or orbitals brings, so the crystal may be unstable against one.", "The values with spin–orbit coupling rest on a further run, with no atom moved. All the others leave it out. In our tests on six compounds, our DFT code and VASP differed by 0.01 eV per atom on average in the coupling's effect on the formation energy.", "The hull is built from a list of measured and predicted phases of these elements, in the same method. Most of those were relaxed by a learned potential and then loosely by DFT, which in a few left the potential's cell as it was.", "In our tests the cohesive energies of 22 transition metals missed by 0.4 eV per atom on average, and a compound carries its elements' errors in proportion.", "The states at the Fermi level are averaged over about 0.1 eV.", "A label such as Ir1 counts that element's sites, in the structure's order.", "The formation energy is relative to fcc Ir and α-rhombohedral B.", "Our list of phases has no other structure of this formula, so none was compared."], "values": {"formation_energy_eV_per_atom": -0.214, "energy_above_hull_meV_per_atom": 46, "cohesive_energy_eV_per_atom": 6.92, "band_gap_eV": 0.0, "states_at_fermi_level_per_eV_per_atom": 0.34, "unenhanced_sommerfeld_coefficient_mJ_per_K2_per_mol_of_atoms": 0.8, "density_g_per_cm3": 16.68, "volume_Å3_per_atom": 11.11, "magnetic_order": "none", "formation_energy_with_spin_orbit_eV_per_atom": -0.186, "band_gap_with_spin_orbit_eV": 0.0, "states_at_fermi_level_with_spin_orbit_per_eV_per_atom": 0.36, "dimensions_of_bonding": 3, "is_polar": false, "nearest_neighbours_Å": {"B–B": 2.1, "Ir–B": 2.1}, "neighbours": {"Ir1": "6 B at 2.28 Å and 6 Ir at 2.77 Å", "Ir2": "6 B (3 at 2.19 and 3 at 2.42 Å) and 6 Ir (3 at 2.77 and 3 at 2.78 Å)", "Ir3": "4 B (3 at 2.10 and 1 at 2.39 Å) and 6 Ir (3 at 2.71 and 3 at 2.78 Å) [IrB₄ tetrahedron, uneven bonds, angles 106 to 113°]", "B1": "7 Ir (3 at 2.10, 1 at 2.39 and 3 at 2.42 Å) and 1 B at 2.18 Å", "B2": "2 B at 2.10 and 2.18 Å and 6 Ir (3 at 2.19 and 3 at 2.28 Å)"}, "lowest_mixture_of_other_formulas": [{"formula": "Ir4B3", "space_group": "Fmm2", "share_of_atoms": 0.778, "formation_energy_eV_per_atom": -0.26, "structure_is_from": "our own calculations"}, {"formula": "IrB", "space_group": "Cmcm", "share_of_atoms": 0.222, "formation_energy_eV_per_atom": -0.26, "structure_is_by_analogy": true}], "energy_above_that_mixture_meV_per_atom": 46}, "structure": {"cell": {"a": 3.499, "c": 18.861}, "sites": [["Ir", "2c", "1/3", "2/3", 0.25], ["Ir", "4e", 0, 0, 0.1492], ["Ir", "4f", "1/3", "2/3", 0.0478], ["B", "4f", "1/3", "2/3", 0.5787], ["B", "4f", "1/3", "2/3", 0.6945]], "relaxed_in": "r²SCAN", "before_relaxation": {"source": "a guess, made by putting other elements into another crystal's structure, and relaxing or resizing it with learned potentials", "space_group": "P6_3/mmc", "cell": {"a": 3.476, "c": 19.303}, "sites": [["Ir", "2c", "1/3", "2/3", 0.25], ["Ir", "4e", 0, 0, 0.1495], ["Ir", "4f", "1/3", "2/3", 0.0479], ["B", "4f", "1/3", "2/3", 0.5794], ["B", "4f", "1/3", "2/3", 0.6953]]}}, "notes_on_the_results": {"notes": ["The relaxed crystal is itself among the listed phases, one built by analogy with a form of Rh₅B₄.", "No lower state came from starting with parallel spins."]}, "run_times": {"relaxation_and_ground_state": ["The learned potential PET-MAD, first guess at the structure, which DFT may not use (18 atoms): 12 s on 4 vCPUs (Intel Xeon).", "Our DFT code, r²SCAN single point, 5 runs (18 atoms): from 12 s (200 k-points, light settings) to 25 s (98 k-points, spin-polarised) on 4 vCPUs (AMD EPYC), summing to 1.7 min.", "Our DFT code, r²SCAN relaxation (18 atoms, 242 k-points, 6 steps): 15 s on 16 vCPUs (AMD EPYC).", "Our DFT code, r²SCAN single point with band energies (18 atoms, 363 k-points, bands at 135 k-points): 13 s on 16 vCPUs (AMD EPYC).", "Our DFT code, r²SCAN single point with density of states (18 atoms, 162 k-points, 1,296-point k-mesh for the density of states): 9 s on 16 vCPUs (AMD EPYC).", "Our DFT code, r²SCAN+SOC single point with density of states (18 atoms, 162 k-points, 1,296-point k-mesh for the density of states): 54 s on 16 vCPUs (AMD EPYC).", "Together these used 32 vCPU-minutes."]}}